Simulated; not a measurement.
{"formula": "LaZr2Sn", "space_group": "Cmcm", "property": "electron–phonon coupling and superconductivity", "method": {"name": "An attempt at harmonic phonons and their coupling to the electrons by linear response in r²SCAN, without spin–orbit coupling, and then at the isotropic Eliashberg equations, with an assumed μ* of 0.13, the conventional value (arXiv:cond-mat/9604124), which we take at the phonons' root mean square energy", "program": "dft", "known_error": "In our tests on 39 superconductors it gave 0.3 to 5.5 times the measured transition temperature, and typically 1.3 times, on 20 its λ was typically 1.5 times the value inferred from experiment, and a few metals that hardly superconduct, or don't, got transitions of up to 12 K."}, "notes": ["The remaining notes are on the crystal's structure and ground state.", "r²SCAN can give a metal moments that are too large, or that the real one lacks, and can choose the wrong order."], "caution": "Some of these results are doubtful; see the notes after them.", "values": {"electron_phonon_coupling_lambda": null, "superconducting_temperature_K": null}, "structure": {"cell": {"a": 4.499, "b": 22.177, "c": 4.49}, "sites": [["La", "4c", 0, 0.1926, 0.25], ["Zr", "4c", 0, 0.5495, 0.25], ["Zr", "4c", 0, 0.9504, 0.25], ["Sn", "4c", 0, 0.3498, 0.25]], "relaxed_in": "r²SCAN", "starting_structure": "a guess, made by putting other elements into another crystal's structure, and relaxing or resizing it with learned potentials"}, "ground_state": {"method": "r²SCAN", "program": "dft", "energy_above_hull_meV_per_atom": 0, "magnetic_order": "ferromagnetic", "kind_of_order_is_decided_in_this_method": false}, "notes_on_the_results": {"notes": ["No value is given. The ground state has moments, which a run in PBEsol didn't keep, and this calculation is of the crystal without them.", "The run's numbers follow all the same. They may be far off.", "The DFT code relaxed the crystal again in r²SCAN, where its volume is 0.5% larger. Linear response gave its harmonic phonons and their coupling to the electrons, on a mesh that stands for a supercell 13 Å wide. The electrons' smearing of 0.4 eV, with which the phonons were calculated, can hide a weak charge-density wave. For the sums over the Fermi surface, the phonons and their coupling were interpolated onto a much denser mesh.", "Coupling: λ = 0.74, with 1.07 states per eV per atom at r²SCAN's Fermi level. The density of states is averaged over much less than 0.1 eV, and a mean over that range differs from it. The phonons that couple have a logarithmic mean of 10.8 meV and a root mean square of 12.1 meV, so λ⟨ω²⟩ = 110 meV². That product goes inversely as the mass of the atoms that move, so it weighs light atoms most, and compares the strength of scattering only between crystals of like masses. The highest phonon is 25.5 meV.", "Phonons under 10.0 meV give half of λ. By wavevector, the 24% of the zone that couples most strongly gives half. The three lowest of the 24 branches give 33%. By the atoms that move, La gives 0.32, Zr gives 0.21 and Sn gives 0.21.", "Transition: the isotropic Eliashberg equations give 3.7 K with an assumed repulsion of μ* = 0.13 at the phonons' root mean square energy, 4.9 K with 0.10 and 2.7 K with 0.16. McMillan's formula gives 3.9 K, and Allen and Dynes's 4.1 K.", "The anisotropic equations, which let the gap vary over the Fermi surface as it can in a clean crystal, and follow the density of states away from the Fermi level, give 4.8 K. At a quarter of that temperature, the middle 90% of the states at the Fermi level have gaps of 0.28 to 0.89 meV, a spread of 95% of their mean.", "The coupling makes the electrons 1 + λ = 1.74 times as heavy, and with that their heat capacity over the temperature is γ = 17.64 mJ/(mol K²) per formula unit. The bands alone give a plasma energy of E = 1.8 eV and a Fermi speed of v = 0.18 × 10⁶ m/s, in the mean over directions. Without defects, the London penetration depth is then ħc√(1 + λ)/E = 142 nm. Mitrović's fit gives a superconducting gap of Δ = 0.588 meV for the isotropic transition, and so a coherence length of ħv/(πΔ(1 + λ)) = 37.5 nm.", "With an eighth of the points on the mesh for the Fermi surface, λ comes out within 1%, and the transition within 0.1 K. The density of states on the mesh for the Fermi surface is 8% above the converged one, so λ is probably about as much too high. The figure that is given for the states at the Fermi level is the converged one, and not the mesh's. There were 2 runs, in which the phonons' mesh, the k-points and the Fermi surface's mesh stood for supercells of the following widths. At 13, 39 and 104 Å, the Fermi surface wasn't well resolved, and λ was 0.74. The run at 13, 39 and 156 Å gave this result. The phonons' own mesh wasn't refined. The phonons were calculated directly at none of the wavevectors that would double the primitive cell, so an instability there could be missed.", "The remaining notes are on the crystal's structure and ground state.", "The magnetic order is undecided, since the lowest states are too close to rank with confidence."]}, "run_times": {"this_property": ["r²SCAN single point, 2 runs (8 atoms): 6 s (48 k-points) and 18 s (432 k-points) on 4 vCPUs (Intel Xeon).", "r²SCAN relaxation (8 atoms, 243 k-points, 6 steps): 8 s on 16 vCPUs (AMD EPYC).", "r²SCAN DFPT electron–phonon coupling with its ground state, Boltzmann resistivity and Eliashberg equations, 2 runs (8 atoms, 243 k-points, 9-point q-mesh): 35 min (4,608-point fine k- and q-mesh) and 42 min (15,552-point fine k- and q-mesh) on 60 vCPUs (Intel Xeon).", "Together these used 77 vCPU-hours."]}}